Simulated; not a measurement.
{"property": "core-level binding energies and their shifts (XPS)", "surface": "bare β-Si₃N₄(0001)", "species": "HCl (hydrogen chloride), adsorbed whole. Its Cl is bonded to 1 Si of the surface.", "structure_from": "r²SCAN+rVV10 in our DFT code relaxed it, after a search with a learned potential. It's the lowest structure found in which the adsorbate stays whole, but the search also met a lower product of a reaction. In that functional it lies at -0.77 eV from the clean slab and the free adsorbate.", "series": ["Core levels after adsorption of the hydrides of Si, P, S and Cl on bare β-Si₃N₄(0001), changing the element", "Core levels after adsorption of the hydrogen halides on bare β-Si₃N₄(0001), changing the halogen", "Core levels after adsorption of chlorinating gases on bare β-Si₃N₄(0001), changing the gas", "Core levels after adsorption of HCl on β-Si₃N₄(0001), changing how the surface is ended"], "slab": "The slab was cut from the bulk crystal, with five atomic planes. Its lowest layers are held at the bulk's places, and their cut bonds are capped with H. Its top was annealed with the learned potential PET-MAD-S 1.6, and r²SCAN+rVV10 then chose among several forms. Here its cell has 45 Si, 60 N, 19 H and Cl in all, on 1.50 nm², which makes 0.67 of the added species per nm². This is the cleaved face, whose threefold Si and twofold N atoms have states in the gap. The crystal's own narrow channels run straight through the slab, to its held back. The clean face is metastable, as a rearranged form of a slab of 123 atoms lies about 1.5 eV lower in r²SCAN+rVV10.", "definition": "A binding energy is the energy that takes one electron out of that atom's core shell, with the other electrons relaxed and the nuclei held, as in the main line of an X-ray photoelectron spectrum (XPS). It counts from the clean face's vacuum level, with the substrate's own lines held where they are on the clean face, as spectra are aligned in practice. A measured spectrum counts from the sample's Fermi level, and so lies several eV lower, so it's the distances between the lines here, the substrate's included, that compare with one. A shift is this line less the other, so that a positive one is a higher binding energy. Its initial-state part is the change in the depth of the shell's Kohn–Sham level without a hole, and its final-state part is the rest, which is negative where the hole is better screened. Satellites, multiplets and vibrations are left out.", "method": "Plane-wave PAW DFT in VASP 6.6.1, in r²SCAN, HSE06 and PBEsol, all on that one structure, with a cutoff of 450 eV, real-space projectors, Gaussian smearing of 0.05 eV, the Γ point, and the Coulomb kernel cut off across the vacuum. The PAW files are Si_GW, N_GW, H and Cl_GW. Each energy is the difference of two self-consistent total energies, with and without the hole (ΔSCF). The hole is spherical and has no spin, and the rest of the core is frozen. The runs have no spin. The electron leaves the slab. Our own classical correction turns the thin slab, with a hole in every cell, into a thick solid with one hole. It treats the hole as a charge in a layered dielectric (after Komsa and Pasquarello, Phys. Rev. Lett. 110, 095505, 2013), whose permittivity is the slab's own answer to a field in r²SCAN. With a hole the bands' fillings are held, with few or no empty bands, so VASP's warnings of too few bands and of their order are expected. The energy is minimised until a step gains under 3 meV, or for at most 16 steps (twice, if those still gain over 30), in PBEsol from the ground state's orbitals, and then in each other functional from the last one's. That aims at the state which grows out of the ground state, though where the hole pulls an empty level down, electrons can drift into it. Charges are Bader's, from critic2, and count the hole's own. They're only a rough guide to a shift, since a hole makes its atom's basin swell, and the border between two atoms of one element moves easily. So a species' gain of Bader electrons overstates what the hole draws from the slab, most of all where its atom is bonded to the surface. A bond here is a distance within about 0.4 Å of the sum of two covalent radii.", "scale": "The calculation gives only differences, so each functional is made to match one measured line of each element, which no shift depends on: Cl 2p3/2 at 207.39 eV in HCl gas (as given by Beach, 1985); Si 2p3/2 at 107.1 eV in SiH4 gas (our estimate from the 107.3 eV that Ozaki et al., 2016 give for Si 2p, which we take for the doublet's centre); N 1s at 405.52 eV in NH3 gas (as given by Jana and Herbert, 2023).", "known_errors": "Our lab check was on OH, water and small molecules on oxides, half of them on TiO₂. r²SCAN missed 14 measured shifts between two lines of one element in one sample by 0.30 eV on average, or 11% of their mean size (HSE06 by 0.31 eV and PBEsol by 0.29 eV), and by 1.1 at most, and had the right sign in 14 of the 14 of 0.2 eV or more. It missed 4 distances between lines of unlike elements by 0.34 eV on average, or 0.16% (HSE06 by 0.26 eV and PBEsol by 0.53 eV), and by 0.5 at most. That met our own marks. It had no case like this one, with such a species on this sort of substrate, so these values' errors may be larger. On the molecules by which we chose the PAW files, r²SCAN's shifts differed on average from those of all-electron PySCF, whose whole core relaxes, by 0.09 eV for Cl (3%; 7 molecules; 0.03 eV in the final-state part alone), 0.18 eV for Si (7%; 6 molecules; 0.11 eV in the final-state part alone) and 0.04 eV for N (1%; 8 molecules; 0.02 eV in the final-state part alone). In tests on a few insulators and semiconductors, a line moved by 0.03 eV on average and 0.16 at most with the holes twice as far apart, at the same coverage (21 holes, in PBEsol); by 0.03 eV on average and 0.10 at most with a thicker slab (9 holes, in PBEsol); by 0.01 eV on average and 0.08 at most with a finer k-mesh (15 holes, in PBEsol); by 0.03 eV on average and 0.13 at most with a cutoff of 600 eV and exact projectors (9 holes, in r²SCAN). Between our thin slabs of one compound, the distance of the substrate's own lines from each other varies by up to about 0.4 eV (0.7 in SrTiO₃). No shift of a surface species from a free molecule was checked against measurements, and such a one also has the error of the face's vacuum level. The lines are for this coverage, and include the field of the species in the other cells. In three PBEsol tests outside metals, a quarter of the coverage moved a line by 0.14 to 0.37 eV, or 14 to 27% of the species' change to the vacuum level. A line also depends on its structure: bonds 0.02 Å shorter moved one molecule's Hf 4f by 0.22 eV.", "substrate": {"about": "Its own lines are of a hole on one atom near the clean slab's middle, which is only 3 Å under its outermost atoms, moved by their initial-state shifts to the mean of that element's atoms there.", "binding_energy_eV": {"Si 2p3/2": {"r²SCAN": 106.81, "HSE06": 106.81, "PBEsol": 106.73}, "N 1s": {"r²SCAN": 402.64, "HSE06": 402.66, "PBEsol": 402.81}}, "standard_deviation_of_those_atoms'_levels_in_r²SCAN_eV": {"Si": 0.15, "N": 0.25}, "electronic_permittivity_in_the_slab's_middle_in_r²SCAN": 4.3, "change_of_the_vacuum_level_from_the_clean_face's_in_r²SCAN_eV": -0.59}, "lines": [{"line": "Cl 2p3/2", "atom": "Cl1", "which_is": "Cl in HCl, bonded to H, and to Si of the surface", "atoms_like_it_with_itself": 1, "bond_lengths_ang": {"H": [1.3], "surface Si": [2.35]}, "height_over_the_clean_face's_outermost_heavy_atom_ang": 1.6, "binding_energy_eV": {"r²SCAN": 207.74, "HSE06": 207.78, "PBEsol": 207.6}, "shifts": [{"from": "free HCl's Cl bonded to H", "eV": {"r²SCAN": 0.35, "HSE06": 0.39, "PBEsol": 0.21}, "initial-state_part_in_r²SCAN_eV": 2.6, "final-state_part_in_r²SCAN_eV": -2.25}], "in_r²SCAN": {"bader_charge_without_and_with_the_hole_e": [-0.32, 0.19], "species'_gain_of_bader_electrons_with_the_hole": 0.28, "correction_for_the_hole's_images_already_included_eV": 2.04}}, {"line": "Si 2p3/2", "atom": "Si2", "which_is": "surface Si bonded to 3 N, and to Cl of the species", "atoms_like_it_with_itself": 1, "bond_lengths_ang": {"N": [1.61, 1.72, 1.78], "species Cl": [2.35]}, "height_over_the_clean_face's_outermost_heavy_atom_ang": -0.3, "binding_energy_eV": {"r²SCAN": 107.32, "HSE06": 107.41, "PBEsol": 107.22}, "shifts": [{"from": "the substrate's own line", "eV": {"r²SCAN": 0.51, "HSE06": 0.6, "PBEsol": 0.49}, "initial-state_part_in_r²SCAN_eV": 0.53, "final-state_part_in_r²SCAN_eV": -0.02}], "in_r²SCAN": {"bader_charge_without_and_with_the_hole_e": [2.97, 2.75], "correction_for_the_hole's_images_already_included_eV": 1.84}}], "agreement_of_the_functionals": {"shifts_whose_sign_they_agree_on": 2, "shifts_whose_sign_they_disagree_on": 0, "their_mean_span": "0.15 eV, or 34% of the shifts' mean size"}, "clean_face's_top_atoms'_binding_energies_in_r²SCAN_eV": ["Si bonded to 3 N, 0.5 Å deep: 107.24", "Si bonded to 4 N, 1.6 Å deep: 106.64"], "structure": {"about": "In Å, with z along the outward normal. The atoms with lines are numbered, and the rest of the species and the slab's nearest atoms follow.", "cell_ang": [[13.158, 0.0, 0.0], [-6.579, 11.395, 0.0], [0.0, 0.0, 20.0]], "atoms": ["Cl1 0.00 0.00 0.00", "Si2 -0.76 1.17 -1.89", "H -0.02 1.09 0.70", "N -2.36 1.27 -1.77", "N -0.10 0.33 -3.24", "N 0.08 2.70 -1.55", "N 0.09 -2.09 -1.78", "Si -0.62 1.11 -4.71", "Si -3.27 1.32 -3.16", "Si 1.75 2.68 -2.03", "Si -0.73 4.15 -2.03", "Si 0.57 -1.28 -3.18", "N -2.34 1.27 -4.69", "N 0.09 2.70 -4.69", "N 2.56 1.32 -1.77", "N -1.87 4.03 -3.27"]}, "run_times": ["the ground state of a slab in VASP, in PBEsol and then r²SCAN and then HSE06, with its answer to a field (125 atoms): 824 s on 16 vCPUs (Intel Xeon).", "a core hole of a slab in VASP, in PBEsol and then r²SCAN and then HSE06, 2 runs (125 atoms): 526 to 792 s each on 16 vCPUs (AMD EPYC, Intel Xeon)."]}